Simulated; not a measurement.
{"formula": "NaBr", "space_group": "Fm-3m", "property": "the optical frequencies, with the atoms that move in each", "method": {"name": "lattice dynamics at Γ, starting from the crystal as relaxed in r²SCAN+D4", "program": "our DFT code", "run_in": "r²SCAN+D4", "as_run": ["Our DFT code calculated the vibrations at Γ from displacements in r²SCAN+D4, for the relaxed crystal."], "in_general": "The harmonic frequencies at the zone centre of the primitive cell are calculated in the ground state's own method and magnetic order, for a metal or an insulator. They leave out the longitudinal shift, anharmonicity and the rest of the zone, so they can't show that a crystal is stable. Against 15 or more crystals' measurements, r²SCAN's and HSE06's highest frequency was typically 2 or 3% off, more if soft. Our DFT code gives the force constants, or VASP the forces on displaced atoms, from which our own scripts take them. The scripts impose the crystal's symmetry and the acoustic sum rule, and find the modes."}, "notes": ["Our DFT code calculated the vibrations at Γ from displacements in r²SCAN+D4, for the relaxed crystal."], "values": {"lowest_optical_vibration_at_Γ_in_cm⁻¹": 143, "highest_vibration_at_Γ_without_the_longitudinal_shift_in_cm⁻¹": 143}, "structure": {"cell": {"a": 5.924}, "sites": [["Na", "4a", 0, 0, 0], ["Br", "4b", 0.5, 0.5, 0.5]], "relaxed_in": "r²SCAN+D4", "starting_structure": "a measured one from the Crystallography Open Database"}, "notes_on_the_results": {"notes": ["Optical vibrations at Γ in cm⁻¹: 143 (×3). Its kinetic energy is 78% Na and 22% Br. In a polar crystal these are the transverse frequencies.", "Each element's frequency in cm⁻¹, if one of its atoms moved in every primitive cell, all in step, with the other atoms held, as a root mean square over sites and directions: Na 126 and Br 68. The root mean square of all the frequencies at Γ, with the three acoustic ones as zero, is 101 cm⁻¹."]}, "run_times": {"this_calculation": ["Our DFT code, r²SCAN+D4 finite-difference Γ-point phonons with their ground state (2 atoms, 6×6×6 k-mesh): 7 s on 4 vCPUs (Intel Xeon)."]}}